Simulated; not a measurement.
{"formula": "ScZrPt6", "space_group": "P4/mmm", "property": "orbital make-up of the electronic states", "method": {"name": "r²SCAN, with Löwdin's projections of the states", "program": "our DFT code", "known_error": "In our tests on 61 crystals, our DFT code and VASP agreed within 0.05 eV on a centre and 1 point on a share nine times in ten, but another choice of orbitals often changes a share by 10 to 60% of itself, and typically moves a centre by 0.1 eV, or by 0.3 for an early metal's d and 0.7 for a metal's p."}, "notes": ["Our DFT code projects the states on free atoms' orbitals, made orthogonal by Löwdin's method, and our own script averages over energy, so counts and shares are approximate.", "A shell's centre is the mean energy of the middle 80% of its filled states, over all its element's atoms, and its marks are the means around their 10% and 90% points. Its count includes its share of the bonds, so a formally empty shell has one too.", "Energies are from the Fermi level, and states are counted down to −12 eV, or −17 for Sc 3d and Zr 4d. A shell may have gaps between its marks, so its centre is a mean and needn't be a level. Weight in a distant band can pull a mark far out, and the centre too.", "Densities of states are of both spins, and are converged to about 5%, except beside narrow peaks and in dips. Those at the Fermi level are averaged over about 0.1 eV, so beside a steep edge they take in its tail.", "The rest of the states lies in shells that aren't named, such as most elements' outer s, or in no orbital, as between the atoms. Most metals' empty p shells aren't projected on, so their neighbours' counts and shares take in part of that weight.", "The d shell of Sc is wide enough to take in part of the neighbours' states, so its weight in the filled states and at the Fermi level can be too high.", "These states are calculated without spin–orbit coupling, which would split Pt 5d."], "structure": {"cell": {"a": 4.002, "c": 7.992}, "sites": [["Sc", "1a", 0, 0, 0], ["Zr", "1b", 0, 0, 0.5], ["Pt", "1c", 0.5, 0.5, 0], ["Pt", "1d", 0.5, 0.5, 0.5], ["Pt", "4i", 0, 0.5, 0.2497]], "relaxed_in": "r²SCAN", "starting_structure": "a calculated one from the Alexandria database"}, "values": {"filled_shells": {"Sc 3d": {"electrons_per_atom": 1.8, "centre_eV": -3.19, "lower_mark_eV": -5.9, "upper_mark_eV": -0.8}, "Zr 4d": {"electrons_per_atom": 2.9, "centre_eV": -3.73, "lower_mark_eV": -6.2, "upper_mark_eV": -0.9}, "Pt 5d": {"electrons_per_atom": 9.0, "centre_eV": -3.49, "lower_mark_eV": -5.7, "upper_mark_eV": -1.2}}, "states_at_the_fermi_level_per_eV_per_atom": 0.4, "mean_states_per_eV_per_atom_in_ranges_from_the_fermi_level": {"−1.5 to 0 eV": 0.75, "−0.3 to 0 eV": 0.64, "0 to 0.3 eV": 0.3, "0 to 1.5 eV": 0.15}, "shares_at_the_fermi_level_percent": {"Pt 5d": 84, "Zr 4d": 3, "Sc 3d": 3, "the rest": 10}, "states_at_the_fermi_level_per_eV_per_atom_of_its_element": {"Sc 3d": 0.091, "Zr 4d": 0.096, "Pt 5d": 0.45}}, "ground_state": {"method": "r²SCAN", "program": "our DFT code", "energy_above_hull_meV_per_atom": 0, "magnetic_order": "none"}, "notes_on_the_results": {"notes": ["Within 1.5 eV of the Fermi level the density of states, per eV and atom and averaged over about 0.1 eV, is highest (0.99) at the upper end of that range. Within 1.5 eV of the Fermi level it is lowest (0.031) at +0.65 eV."]}, "run_times": {"this_property": ["Our DFT code, r²SCAN single point with density of states (8 atoms, 405 k-points, 2,304-point k-mesh for the density of states): 15 s on 16 vCPUs (AMD EPYC)."]}}